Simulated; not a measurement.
{"formula": "Y2CrN4", "space_group": "P2_1/m", "property": "Bader charges", "method": {"name": "r²SCAN, with Bader's analysis of the density", "program": "our DFT code", "known_error": "In our tests on over 100 crystals, our DFT code's and VASP's mean charges of an element differed by 0.01 e in the median, and by about 0.3 e at most, in perchlorates, where our DFT code's match a calculation with all the electrons."}, "notes": ["Sites are numbered by element in the order of the structure's list, and are given only where an element's atoms differ by 0.05 e or more.", "A Bader charge is not an oxidation state: in a salt it's usually smaller, and in an alloy it also counts how the atoms share the space.", "Our own script averages the atoms' charges, and gives any maximum of the density on a bond between two like atoms of a non-metal or metalloid to those atoms.", "The remaining notes are on the crystal's structure and ground state.", "The gap in r²SCAN is typically 20 to 30% too narrow, by our tests."], "structure": {"cell": {"a": 5.474, "b": 5.429, "c": 6.606, "beta": 108.14}, "sites": [["Y", "2e", 0.2003, 0.25, 0.0369], ["Y", "2e", 0.273, 0.25, 0.5641], ["Cr", "2e", 0.7557, 0.25, 0.1989], ["N", "2e", 0.5513, 0.25, 0.3521], ["N", "2e", 0.586, 0.25, 0.936], ["N", "4f", 0.0323, 0.5055, 0.7427]], "relaxed_in": "r²SCAN", "starting_structure": "a calculated one from the Alexandria database"}, "values": {"mean_charges_e": {"Y": 2.08, "Cr": 1.73, "N": -1.47}, "charges_of_unlike_sites_e": {"Y1": 2.03, "Y2": 2.12, "N1": -1.5, "N2": -1.4, "N3": -1.49}, "mean_basin_volumes_Å3": {"Y": 13.1, "Cr": 7.2, "N": 15.0}}, "ground_state": {"method": "r²SCAN", "program": "our DFT code", "energy_above_hull_meV_per_atom": 75, "magnetic_order": "none"}, "run_times": {"this_property": ["Our DFT code, r²SCAN single point with Bader charges (14 atoms, 210 k-points): 25 s on 4 vCPUs (AMD EPYC)."]}}